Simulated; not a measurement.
{"formula": "Ba2NpSe2S2", "space_group": "I4/mmm", "property": "electric field gradients and quadrupole couplings", "method": {"name": "r²SCAN+rVV10", "program": "dft", "known_error": "In our tests on 74 crystals, none a known magnet or with a U, 83 quadrupole couplings lay typically 10% from the measured ones, but small ones can be far off, and in four salts with nearly degenerate d orbitals Fe's Mössbauer splittings were mostly 1.6 to 3 times too large."}, "notes": ["The gradients are for atoms at rest. Vzz is the tensor's principal value of largest size. A coupling is the size of eQVzz/h, for the isotope's tabulated quadrupole moment Q (Stone, IAEA, INDC(NDS)-0833, 2021).", "Spin–orbit coupling is left out, which can move the gradients at and beside Np. In our tests it moved some heavy elements' by next to nothing, and Bi's in Bi₂Se₃ by over half.", "The remaining notes are on the crystal's structure and ground state.", "A partly filled 5f shell has several states in r²SCAN, and a calculation can end in one that is up to 0.1 eV per atom above the lowest, with another gap and another ranking of the magnetic orders.", "The ground state's moments on neptunium are the spins alone, without the orbital moments that spin–orbit coupling brings. The real moments on neptunium, and their order, may be quite different, or they may vanish.", "r²SCAN puts the filled 5f levels of neptunium too high and the empty ones too low, so the real gap may be much wider than r²SCAN's.", "With spin–orbit coupling a gap in r²SCAN+rVV10 is usually too narrow, so it needn't be nearer the real one than the gap without.", "r²SCAN+rVV10 can choose the wrong magnetic order, or give one to a crystal that really has none."], "caution": "The crystal's structure or ground state is in some doubt; see the notes after the results.", "structure": {"cell": {"a": 5.179, "c": 16.5}, "sites": [["Ba", "4e", 0, 0, 0.3617], ["Np", "2a", 0, 0, 0], ["Se", "4e", 0, 0, 0.1692], ["S", "4c", 0, 0.5, 0]], "relaxed_in": "r²SCAN+rVV10", "starting_structure": "a calculated one from the Alexandria database"}, "values": {"sites": {"Ba": {"Vzz_1e21_V_per_m2": -4.48, "asymmetry": 0.0, "isotope": "137Ba", "quadrupole_coupling_size_MHz": 25.6, "highest_NQR_line_MHz": 12.8}, "Np": {"Vzz_1e21_V_per_m2": null}, "Se": {"Vzz_1e21_V_per_m2": -5.06, "asymmetry": 0.01}, "S": {"Vzz_1e21_V_per_m2": -2.71, "asymmetry": 0.63, "Vzz_axis": "at right angles to c (towards a neighbouring Np)", "isotope": "33S", "quadrupole_coupling_size_MHz": 4.55, "highest_NQR_line_MHz": 2.42}}}, "ground_state": {"method": "r²SCAN+rVV10", "program": "dft", "energy_above_hull_meV_per_atom": 22, "magnetic_order": "antiferromagnetic", "kind_of_order_is_decided_in_this_method": false}, "notes_on_the_results": {"notes": ["In 10²¹ V/m², Vzz comes out as +12.1 (asymmetry 0.04) at Np. That isn't given as a value, since the f shell may be partly filled, and this calculation can't be relied on for which of its orbitals are filled.", "By Löwdin's projections, S's p orbital along the axis of Vzz holds 1.47 electrons, and the two across it 1.57 each on average. These counts move charge from anions to cations, so they compare only between sites with like neighbours, and to about 0.03 electron. In our tests an imbalance of under 0.2 electron followed the gradient poorly.", "The gradients are those of the magnetic state, whose order, uneven filling of the orbitals or slight distortion can give a site a gradient or an asymmetry that the structure's symmetry forbids. Where it makes a site's atoms differ, the largest is given. Vzz runs from −2.71 to −2.42 at S. An NQR line leaves out the hyperfine field of that order, which would split it.", "The remaining notes are on the crystal's structure and ground state.", "The magnetic order is undecided, since the states that were compared may fill their orbitals differently."]}, "run_times": {"this_property": ["r²SCAN+rVV10 single point with electric field gradients (14 atoms, 108 k-points, spin-polarised): 88 s on 16 vCPUs (Intel Xeon).", "r²SCAN+rVV10 single point (14 atoms, 108 k-points, spin-polarised): 91 s on 16 vCPUs (Intel Xeon).", "Together these used 48 vCPU-minutes."]}}